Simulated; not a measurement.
{"formula": "LiNdGeO4", "space_group": "Pbcn", "property": "lattice thermal conductivity", "of": {"temperature_K": 300}, "method": {"name": "the phonons' Boltzmann equation with three-phonon, four-phonon and isotope scattering, and wave-like tunnelling between branches, on forces from r²SCAN", "program": "Our DFT code, phono3py 4.13 and FourPhonon 1.3, with our own scripts for the force constants", "known_error": "In our test of r²SCAN near 300 K on 44 crystals that are bonded in three dimensions, it lay typically 13% above single crystals' measured values and 50% above polycrystals', and one in ten was off by a factor of 2."}, "notes": ["The conductivity is a mean over directions, for the perfect lattice as it is at 0 K, whether or not that survives to this temperature.", "The force constants were fitted to the forces in 50 randomly displaced supercells, with Born charges found by perturbation theory in our DFT code with r²SCAN.", "The strongest bonds set the cubic forces' share, which says little of a loosely held atom.", "The carriers' medians are weighted by the heat that each mode carries, and that of the free path needn't be the product of the other two. These medians follow whichever modes still carry the heat, so more scattering can raise them.", "Branches are counted from the lowest at each wavevector.", "The phonons' mesh has 189 wavevectors, and a listed mode's share of the heat is that of all its equivalent wavevectors together. The modes nearest Γ also stand for the longer waves that the mesh misses, so their shares, and those of the lowest frequencies, depend on the mesh.", "Tunnelling between branches is in the conductivity, and is left out of the shares of the heat and of the medians.", "The 4f levels of Nd, which scatter phonons and hold heat in a real crystal, are left out.", "An element's sites are numbered in the order in which the structure lists them.", "Wavevectors q are in the reciprocal axes of the conventional cell.", "Our tests of these vibrations against measurement had no crystal with a partly filled 4f shell in the core.", "The remaining notes are on the crystal's structure and ground state.", "Nd is calculated as trivalent, with its 4f electrons held in the core, so their moment and levels are left out. Its PAW file is pslibrary's, regenerated with an added f projector that was set by agreement with VASP.", "The gap in r²SCAN is usually too narrow, but the 4f levels that are left out, above all Pr's and Tb's, can really lie inside a wide gap, and make the real one narrower still."], "values": {"conductivity_W_per_m_K": 4.6, "conductivity_by_axis_W_per_m_K": {"a": 5.3, "b": 4.0, "c": 4.5}, "isotopically_pure_conductivity_W_per_m_K": 4.7, "conductivity_in_100_nm_grains_W_per_m_K": 3.3, "conductivity_by_axis_within_one_100_nm_grain_W_per_m_K": {"a": 3.7, "b": 2.8, "c": 3.3}, "frequency_below_which_heat_is_carried_in_100_nm_grains_cm-1": {"50%": 73, "90%": 209}, "percent_of_heat_by_the_lowest_three_branches_in_100_nm_grains": 57, "lattice_thermal_diffusivity_mm2_per_s": 1.7, "isochoric_heat_capacity_MJ_per_m3_K": 2.65, "heat_carriers": {"median_free_path_nm": 35, "median_speed_km_per_s": 3.1, "median_lifetime_ps": 9.4, "percent_of_heat_capacity_that_carries_half_the_heat": 0.63}, "frequency_below_which_heat_is_carried_cm-1": {"50%": 62, "90%": 161}, "percent_of_heat_by_frequency_cm-1": {"0 to 50": 37, "50 to 100": 43, "100 to 150": 9, "150 to 200": 4, "200 to 250": 2, "250 to 300": 1, "over 300": 4}, "percent_of_heat_by_branch": {"1": 28, "2": 25, "3": 15, "4": 4, "5": 7, "6": 1, "7 to 84": 20}, "modes_that_carry_the_most_heat": [{"branch": 1, "at": "q = (1/9, 0, 0)", "equivalent_wavevectors": 2, "frequency_cm-1": 27, "speed_km_per_s": 3.6, "lifetime_ps": 71, "percent_of_heat": 4.2}, {"branch": 3, "at": "q = (1/9, 0, 0)", "equivalent_wavevectors": 2, "frequency_cm-1": 47, "speed_km_per_s": 6.3, "lifetime_ps": 19, "percent_of_heat": 3.4}, {"branch": 2, "at": "q = (0, 1/3, 0)", "equivalent_wavevectors": 2, "frequency_cm-1": 34, "speed_km_per_s": 3.4, "lifetime_ps": 39, "percent_of_heat": 3.3}, {"branch": 1, "at": "q = (1/9, 0, 1/7)", "equivalent_wavevectors": 4, "frequency_cm-1": 39, "speed_km_per_s": 3.3, "lifetime_ps": 27, "percent_of_heat": 3.0}, {"branch": 2, "at": "q = (1/9, 0, 0)", "equivalent_wavevectors": 2, "frequency_cm-1": 27, "speed_km_per_s": 3.6, "lifetime_ps": 48, "percent_of_heat": 2.9}, {"branch": 1, "at": "q = (0, 1/3, 0)", "equivalent_wavevectors": 2, "frequency_cm-1": 30, "speed_km_per_s": 3.2, "lifetime_ps": 39, "percent_of_heat": 2.8}, {"branch": 2, "at": "q = (1/9, 1/3, 0)", "equivalent_wavevectors": 4, "frequency_cm-1": 40, "speed_km_per_s": 3.3, "lifetime_ps": 22, "percent_of_heat": 2.5}, {"branch": 1, "at": "q = (0, 0, 1/7)", "equivalent_wavevectors": 2, "frequency_cm-1": 29, "speed_km_per_s": 3.2, "lifetime_ps": 39, "percent_of_heat": 2.5}], "heat_capacity_weighted_anharmonic_linewidth_percent_of_frequency": 2.1, "cubic_forces_at_classical_thermal_displacements_percent_of_harmonic": 16, "four_phonon_percent_of_heat_carrying_phonons_scattering": 3, "tunnelling_percent_of_conductivity": 10}, "structure": {"cell": {"a": 5.105, "b": 11.95, "c": 5.403}, "sites": [["Li", "4c", 0, 0.2334, 0.25], ["Nd", "4c", 0, 0.887, 0.25], ["Ge", "4c", 0, 0.611, 0.25], ["O", "8d", 0.1755, 0.2973, 0.5473], ["O", "8d", 0.2506, 0.0431, 0.4136]], "relaxed_in": "r²SCAN", "starting_structure": "a measured one from the Crystallography Open Database"}, "ground_state": {"method": "r²SCAN", "program": "our DFT code", "energy_above_hull_meV_per_atom": 0, "magnetic_order_without_4f_moments": "none"}, "notes_on_the_results": {"notes": ["The conductivity would be 3% higher without four-phonon scattering, and unchanged in the relaxation-time approximation.", "Our own correction for the longest sound waves, which phono3py's mesh samples poorly, gives 17% of the conductivity.", "The grains' walls are taken to scatter every phonon. The conductivity in grains includes 0.46 W/(m K) of tunnelling, which was calculated again with the walls' scattering added to the modes' widths. The values by axis within one grain include tunnelling.", "Tunnelling isn't calculated again for the mean values without four-phonon scattering and with one isotope of each element, but is held at 0.46 W/(m K).", "By the fitted force constants, the lowest optical mode at Γ is 77 cm⁻¹, moving the atoms mostly along a, with 61% of its kinetic energy on Nd, 24% on O (23% on O2) and 14% on Ge; and the lowest mode of the waves that double the cell, at q = (0, 1/2, 0), is 44 cm⁻¹, moving the atoms mostly along c, with 52% of its kinetic energy on Nd, 26% on Ge and 19% on O. A mode can be low because its atoms are heavy, so these shares needn't show which atom is held most loosely.", "A separate calculation of its harmonic spectrum, by frozen waves, found no imaginary mode at its own wavevectors."]}, "run_times": {"this_property": ["Drawing of randomly displaced supercells: 3 s on 4 vCPUs (AMD EPYC).", "Our DFT code, r²SCAN single point, 54 runs: from 9 s (112 atoms, 2 k-points) to 42 s (140 atoms, 2×2×2 k-mesh) on 16 vCPUs, summing to 13 min.", "Our DFT code, r²SCAN DFPT permittivity and Born charges with their ground state (28 atoms, 36 k-points, 144-point k-mesh for the field's response in a reduced basis): 3.1 min on 16 vCPUs (AMD EPYC).", "phono3py and FourPhonon, phonon Boltzmann transport with three-phonon scattering and randomly sampled four-phonon processes, after a fit of force constants to given forces (28 atoms, 189 three-phonon q-points): 14 min on 16 vCPUs (AMD EPYC).", "Together these used 8.1 vCPU-hours."]}}